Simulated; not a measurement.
{"title": "CF₂ inserting into the Si–O back bond of (*O)SiF₃, on α-cristobalite SiO₂(101) with 4.9 F per nm² (after 2 HF)", "sort": "insertion into a back bond", "process": "chemical etching, by neutral molecules or atoms in a vacuum, with no ions, light or solvent", "equation": "(*O)SiF₃ + CF₂(g) → SiF₃–CF₂–*O", "notation": "A star marks an atom that is bound to the rest of the solid, a dot a dangling bond, and (g) one molecule or atom in the gas.", "surface": "α-cristobalite SiO₂(101) with 4.9 F per nm². The surface had already been through (*O)₃SiF + HF(g) → (*O)₂SiF₂ + *OH. Then came (*O)₂SiF₂ + HF(g) → (*O)SiF₃ + *OH. Each earlier step gave the lowest such product that a search found, whatever its barrier.", "molecules": ["CF₂, difluorocarbene"], "series": [{"series": "An insertion into one of a surface atom's bonds (the etchant: CF₂; the atom's end groups: F₃; the atom's bonds to the solid: 1; the earlier steps: 2 × HF; the kind of bond: one to the solid)", "what_changes": "the surface and its site", "here": "α-cristobalite SiO₂(101) with 4.9 F per nm²; site 1; (*O)SiF₃; bond to *O (a back bond)"}, {"series": "An insertion into one of a surface atom's bonds (the etchant: CF₂; the surface: α-cristobalite SiO₂(101) with 4.9 F per nm²; the site: 1; the atom's end groups at first: F; the kind of bond: one to the solid; the earlier steps' gas: HF)", "what_changes": "the number of earlier steps on that atom", "here": "2, (*O)SiF₃, bond to *O (a back bond)"}], "method": {"slab": "The slab was cut from the bulk crystal, with two sheets of tetrahedra. Its lowest layers are held at the bulk's places, and their cut bonds are capped with H. Its top was annealed with the learned potential PET-MAD-S 1.6, and r²SCAN+rVV10 then chose among several forms. For this record DFT relaxed all but the 40 held atoms of the slab's 108 (Si₃₂H₁₀O₅₆F₁₀), in a periodic cell of 12.86 by 12.86 Å at 99° (1.63 nm²) that is 25 Å high. The cell's sides and the held atoms' places were set beforehand, with our DFT code, another plane-wave PAW code.", "dft": "Plane-wave PAW DFT in VASP 6.6.1, with a cutoff of 500 eV, the Γ point alone, Gaussian smearing of 0.01 eV and a dipole correction. Each gas is one molecule in a box, at the same cutoff. The PAW datasets are VASP's C_GW_new, F_GW_new, H_GW, O_GW_new and Si, whose projectors are applied in real space on slabs. Structures were converged on r²SCAN+rVV10's own forces, to 0.03 eV/Å unless a doubt says otherwise, by our optimiser, in which a learned potential only chooses the next point. Each energy is then a single point from a fresh start, with its total moment held at a whole number. Where a closed shell on a slab had orbitals that polarise easily, or a narrow gap, a start with opposed moments was tried too, and a triplet if that won, if the gap was narrow or, in r²SCAN+rVV10, if one atom had filled and empty levels close together. A molecule with a small gap was tried at other total moments. Other methods began from r²SCAN+rVV10's moments, and on a slab kept an open shell's total. The lowest state is given, and that search can miss a lower one. The values in HSE06-D3(BJ), rev-vdW-DF2 and RPBE are such single points on r²SCAN+rVV10's structures, and not those methods' own minima or saddles. RPBE has no dispersion term, so can put a state that dispersion binds, as it does a large adsorbed molecule, far too high. The values on a finer k-mesh are single points on the same structures. Short launches in RPBE start each run, seed its spins, and print the charges of r²SCAN+rVV10's orbitals, which they then hold still. Their energies and forces, of which VASP can warn, aren't used. HSE06's exact exchange is on VASP's coarser grid (PRECFOCK = Fast), which by an estimate puts about 1% of such cases off by 0.02 to 0.05 eV, or over 10% of a small value.", "search": "Paths were searched with the potential PET-MAD (PET-MAD-S 1.6, learned from r²SCAN without spin), with D3(BJ) added. From 1 choice of reacting atoms it relaxed 110 poses with the bonds half made, tried to climb from 16 of them to saddles, and drove the bonds from 10 other starts, and found 5 paths, repeats included. 3 of the lowest paths were then tried in DFT. The record gives one that runs downhill from the gas if there is one, and otherwise the lowest, preferring those without side reactions. Each saddle has a negative curvature in DFT, and was followed down on both sides. A lower path, or another reaction altogether, may exist. Any barrier between the gas and the path's start wasn't searched for in DFT. Beside those counts, a second search from 33 new starts, with another learned potential, offered DFT one further path. The path that is given came from it. The lowest product was also sought by a second search, from new starts.", "clusters": "A value “on a cluster” is the slab's in HSE06-D3(BJ), plus the named method's less HSE06-D3(BJ)'s on CH3F5OSi2, which is cut from each structure around the reacting atoms, with H on its 3 cut bonds. A gas is its own cluster. Those runs are PySCF's, all-electron and scalar-relativistic (X2C), with density fitting and no counterpoise correction. The functionals are in x2c-TZVPPall with added diffuse functions, and the VV10 and rVV10 terms are evaluated on densities that were converged without them. CCSD(T) is on restricted Hartree–Fock orbitals in x2c-TZVPPall, with a frozen core, and without the empty natural orbitals that MP2 and HSE06 hardly fill. MP2 adds those orbitals and the step to x2c-QZVPPall with diffuse functions, without extrapolating. Whatever the cluster leaves out, such as most of a molecule's binding by dispersion, stays the hybrid's. As a test of the cut, the change from r²SCAN+rVV10 to HSE06-D3(BJ) in the barrier differs by 0.03 eV between cluster and slab, or 4% of that value. In six steps of deposition, ωB97M-V's values on a cluster lay a mean 0.07 eV (6%) from its values on the whole slab in our DFT code, mostly binding more, and 0.19 eV (25%) for one adsorption.", "zero_point_terms": "They are harmonic, from the vibrations of 9 atoms at and around the reacting bonds, with all the others held. DFT's are from central differences of 0.03 Å, which soften the turning of an X–H, so that a free H₂'s or HF's reads up to about 200i cm⁻¹. "}, "known_errors": ["Where 17 saddles from the same search were set against experiments, mostly for small molecules on silicon and metals, r²SCAN+rVV10's energy from the gas was off by 0.38 eV on average (70% of their mean size), and too low in 16. Against seven measured activation energies of eliminations from silanes, halodisilanes and germanes in the gas, r²SCAN+rVV10 with zero-point terms was off by 0.18 eV on average (8%), and missed our mark on the changes between like reactions (0.28 eV off, or about 100% of their mean size). On those molecules ωB97M-V (7%) and CCSD(T) (5%) met our marks. These checks, and any counts of repeated searches, are from calculations in our DFT code, another code. The quickest 26 of 28 steps that were searched afresh in both codes had the same sort of outcome, though in one a search found only a part of the path. Their r²SCAN+rVV10 barriers and other energies differed by a mean 0.018 eV (under 2%), and by at most 0.05 eV but for two reaction energies (0.13 and 0.28 eV), whose searches probably found different products. The other 2 weren't compared.", "In a random 44 steps with a whole barrier, a harder search from another seed moved that by a mean 0.04 eV (3%), and lowered no highest saddle by over 0.05 eV, but in two it found only a barrier 0.3 or 0.5 eV (5 or 48%) higher. Of eight with a partial or stray path, it lowered one by 1.05 eV (75% of those barriers' mean). Of 11 with no barrier, it gave a saddle in one. ", "Energies are electronic ones, extrapolated to no smearing, with no zero-point, thermal or entropy terms and no spin–orbit coupling. They hold for this slab and coverage, and the slab's size wasn't varied for this case.", "A surface that earlier steps prepared may not be in its lowest form. "], "reacting_bonds": {"mechanism_searched": "The bond parts, and CF₂ bridges its two atoms.", "site_and_mechanism": "directly", "bonds_to_form": ["Si81–C109", "O85–C109"], "bonds_to_break": ["Si81–O85"]}, "outcome": "One saddle was found on the path.", "values": [{"quantity": "barrier", "definition": "The energy of the saddle less that of the adsorbed complex. The path itself starts 0.15 eV above the latter, and no barrier between those two was calculated.", "eV": {"r²SCAN+rVV10": 0.8, "CCSD(T) on a cluster": 1.31, "HSE06-D3(BJ)": 0.96, "rev-vdW-DF2": 0.78, "RPBE": 1.04, "ωB97M-V on a cluster": 1.18, "r²SCAN+rVV10 on a finer k-mesh": 0.8}, "agreement": "The slab's 3 methods with dispersion span 0.18 eV, or 22% of r²SCAN+rVV10's value.", "zero_point_term_to_add_eV": {"r²SCAN+rVV10": 0.03}}, {"quantity": "saddle's energy from the gas", "definition": "The energy of the saddle less that of the reactants apart. It's negative where the saddle lies below the gas's level.", "eV": {"r²SCAN+rVV10": 0.29, "CCSD(T) on a cluster": 0.88, "HSE06-D3(BJ)": 0.52, "rev-vdW-DF2": 0.33, "RPBE": 0.97, "ωB97M-V on a cluster": 0.74, "r²SCAN+rVV10 on a finer k-mesh": 0.29}, "agreement": "The slab's 3 methods with dispersion agree on the sign, and span 0.23 eV, or 79% of r²SCAN+rVV10's value. RPBE, without dispersion, has the same sign as r²SCAN+rVV10.", "zero_point_term_to_add_eV": {"r²SCAN+rVV10": 0.08}}, {"quantity": "reverse barrier", "definition": "The energy of the saddle less that of the path's end.", "eV": {"r²SCAN+rVV10": 1.3, "CCSD(T) on a cluster": 1.51, "HSE06-D3(BJ)": 1.48, "rev-vdW-DF2": 1.32, "RPBE": 1.48, "ωB97M-V on a cluster": 1.46, "r²SCAN+rVV10 on a finer k-mesh": 1.3}, "agreement": "The slab's 3 methods with dispersion span 0.18 eV, or 14% of r²SCAN+rVV10's value.", "zero_point_term_to_add_eV": {"r²SCAN+rVV10": -0.03}}, {"quantity": "adsorption energy", "definition": "The energy of the adsorbed complex less that of the reactants apart. It's negative where the gas binds, before it reacts. Only places near the reacting sites were searched.", "eV": {"r²SCAN+rVV10": -0.51, "CCSD(T) on a cluster": -0.43, "HSE06-D3(BJ)": -0.44, "rev-vdW-DF2": -0.45, "RPBE": -0.07, "ωB97M-V on a cluster": -0.44, "r²SCAN+rVV10 on a finer k-mesh": -0.51}, "agreement": "The slab's 3 methods with dispersion agree on the sign, and span 0.07 eV, or 14% of r²SCAN+rVV10's value. RPBE, without dispersion, has the same sign as r²SCAN+rVV10.", "zero_point_term_to_add_eV": {"r²SCAN+rVV10": 0.05}}, {"quantity": "reaction energy", "definition": "The energy of the path's end less that of the reactants apart. It's negative where the step releases energy. The product is the minimum in which this path ends, and may not be the lowest.", "eV": {"r²SCAN+rVV10": -1.01, "CCSD(T) on a cluster": -0.63, "HSE06-D3(BJ)": -0.96, "rev-vdW-DF2": -0.99, "RPBE": -0.5, "ωB97M-V on a cluster": -0.72, "r²SCAN+rVV10 on a finer k-mesh": -1.01}, "agreement": "The slab's 3 methods with dispersion agree on the sign, and span 0.05 eV, or 5% of r²SCAN+rVV10's value. RPBE, without dispersion, has the same sign as r²SCAN+rVV10.", "zero_point_term_to_add_eV": {"r²SCAN+rVV10": 0.11}}], "rate_constants": {"about": "log₁₀ of rates in s⁻¹ over one saddle at one site, by harmonic transition-state theory. Each takes its method's energies, and r²SCAN+rVV10's quantum vibrations of the atoms that the zero-point terms cover, with those under 50 cm⁻¹ raised to that. The spread is that of the methods with dispersion. It isn't the whole error, since tunnelling, other paths, anharmonic motion and the other atoms' entropy are left out. None is given where a barrier is too low for the theory, or from a molecule that the method binds by under 3kT. They haven't been checked against measurements, and aren't rates of growth or etching.", "tables": [{"of": "From the gas over the saddle. It's for a free site and an ideal gas at 1 Torr, and holds while adsorbed molecules mostly desorb again. None is given where they would mostly fill the site.", "rates": [{"celsius": 25, "log10_per_second": {"r²SCAN+rVV10": -6.0, "CCSD(T) on a cluster": -15.9, "HSE06-D3(BJ)": -9.9, "rev-vdW-DF2": -6.7, "RPBE": -17.5, "ωB97M-V on a cluster": -13.7}, "spread_in_decades": 9.9}, {"celsius": 250, "log10_per_second": {"r²SCAN+rVV10": -3.3, "CCSD(T) on a cluster": -8.9, "HSE06-D3(BJ)": -5.5, "rev-vdW-DF2": -3.7, "RPBE": -9.9, "ωB97M-V on a cluster": -7.7}, "spread_in_decades": 5.6}, {"celsius": 600, "log10_per_second": {"r²SCAN+rVV10": -1.7, "CCSD(T) on a cluster": -5.1, "HSE06-D3(BJ)": -3.0, "rev-vdW-DF2": -1.9, "RPBE": -5.6, "ωB97M-V on a cluster": -4.3}, "spread_in_decades": 3.4}]}, {"of": "From the adsorbed complex over the saddle. The molecule can desorb instead, so this doesn't rank gases by how readily they react.", "rates": [{"celsius": 25, "log10_per_second": {"r²SCAN+rVV10": -2.9, "CCSD(T) on a cluster": -11.5, "HSE06-D3(BJ)": -5.6, "rev-vdW-DF2": -2.6, "RPBE": null, "ωB97M-V on a cluster": -9.4}, "spread_in_decades": 8.9}, {"celsius": 250, "log10_per_second": {"r²SCAN+rVV10": 2.9, "CCSD(T) on a cluster": -2.0, "HSE06-D3(BJ)": 1.4, "rev-vdW-DF2": 3.1, "RPBE": null, "ωB97M-V on a cluster": -0.8}, "spread_in_decades": 5.1}, {"celsius": 600, "log10_per_second": {"r²SCAN+rVV10": 6.0, "CCSD(T) on a cluster": 3.1, "HSE06-D3(BJ)": 5.1, "rev-vdW-DF2": 6.1, "RPBE": null, "ωB97M-V on a cluster": 3.8}, "spread_in_decades": 3.0}]}, {"of": "Backwards from the path's end over the saddle.", "rates": [{"celsius": 25, "log10_per_second": {"r²SCAN+rVV10": -9.2, "CCSD(T) on a cluster": -12.7, "HSE06-D3(BJ)": -12.3, "rev-vdW-DF2": -9.5, "RPBE": -12.2, "ωB97M-V on a cluster": -11.9}, "spread_in_decades": 3.5}, {"celsius": 250, "log10_per_second": {"r²SCAN+rVV10": 0.1, "CCSD(T) on a cluster": -1.9, "HSE06-D3(BJ)": -1.6, "rev-vdW-DF2": 0.0, "RPBE": -1.6, "ωB97M-V on a cluster": -1.4}, "spread_in_decades": 2.0}, {"celsius": 600, "log10_per_second": {"r²SCAN+rVV10": 5.1, "CCSD(T) on a cluster": 3.9, "HSE06-D3(BJ)": 4.1, "rev-vdW-DF2": 5.0, "RPBE": 4.1, "ωB97M-V on a cluster": 4.2}, "spread_in_decades": 1.2}]}]}, "notes": ["A separate search over sites and conformers found no product of this equation alone that lies more than 0.05 eV below this path's."], "states": {"about": "All of these are r²SCAN+rVV10's, unless a key names another method. An atom's number is its place in the cell, and a bonded neighbour is any atom within about 1.3 times the sum of the covalent radii, which at a saddle can be a mere contact. Energies count from the surface before the step, with any arriving gas far away. An imaginary wavenumber is from DFT's curvature along a direction that the optimiser's model gave, so its size is roughly a lower limit. Stiff vibrations are the harmonic ones above 1300 cm⁻¹, of the atoms around the reacting bonds alone. A slab's gap and edges are those of the whole thin slab at its k-points, surface states and underside included, so they aren't the material's own. Where a molecule has no bound empty level, its LUMO is a state of its box. The dipole is the whole cell's, and is positive where its positive end is on top. Bader's charges are from VASP's smooth valence density, in basins that critic2 found, and in tests lay up to 0.23 e from those of our DFT code (about 6% of Si's, and 10% of H's). ", "in_order": [{"state": "the surface before the step", "is": "a minimum", "lengths_Å": {"Si81–O85": 1.6}, "bonded_neighbours_Å": {"Si81": "F107 1.56, F101 1.57, F105 1.57, O85 1.60", "O85": "Si81 1.60, Si61 1.62"}, "bader_charges_e": {"Si81": 3.28, "O85": -1.62}, "gap_eV": {"r²SCAN+rVV10": 6.9, "HSE06-D3(BJ)": 8.1}, "band_edges_from_the_vacuum_eV": {"r²SCAN+rVV10": {"highest_filled": -9.17, "lowest_empty": -2.26}, "HSE06-D3(BJ)": {"highest_filled": -10.12, "lowest_empty": -2.02}}, "dipole_e_Å": -0.98, "angles_deg": {"Si81–O85–Si61": 142}}, {"state": "the arriving gas", "is": "a molecule of CF₂", "bonded_neighbours_Å": {"C109": "F111 1.31, F110 1.31"}, "bader_charges_e": {"C109": 1.35}, "homo_lumo_gap_eV": {"r²SCAN+rVV10": 4.25, "HSE06-D3(BJ)": 5.7}}, {"state": "the adsorbed complex", "is": "a minimum off the path, the lowest that was found with the gas whole, which may lie at another site", "energy_eV": -0.51, "lengths_Å": {"C109–H108": 1.88, "C109–F102": 2.76}, "bonded_neighbours_Å": {"F102": "Si82 1.58", "H108": "O78 0.99", "C109": "F110 1.29, F111 1.29"}, "bader_charges_e": {"F102": -0.84, "H108": 0.68, "C109": 1.38, "sum over the atoms from the gas": 0.07}, "gap_eV": {"r²SCAN+rVV10": 4.44, "HSE06-D3(BJ)": 5.91}, "dipole_e_Å": -0.64}, {"state": "the path's start", "is": "a minimum", "energy_eV": -0.36, "lengths_Å": {"Si81–C109": 2.14, "O85–C109": 2.61, "Si81–O85": 1.64}}, {"state": "the saddle", "is": "a saddle", "energy_eV": 0.29, "lengths_Å": {"Si81–C109": 1.89, "O85–C109": 1.95, "Si81–O85": 1.87}, "angles_deg": {"O85–Si81–C109": 62, "Si81–O85–C109": 59}, "stiff_vibrations_per_cm": [1381], "bonded_neighbours_Å": {"Si81": "F101 1.58, F105 1.59, F107 1.60, O85 1.87, C109 1.89", "O85": "Si61 1.64, Si81 1.87", "C109": "F111 1.28, F110 1.29, Si81 1.89"}, "bader_charges_e": {"Si81": 3.25, "O85": -1.44, "C109": 1.18, "sum over the atoms from the gas": -0.11}, "gap_eV": {"r²SCAN+rVV10": 4.93, "HSE06-D3(BJ)": 6.26}, "dipole_e_Å": -0.82}, {"state": "the path's end", "is": "a minimum", "energy_eV": -1.01, "lengths_Å": {"Si81–C109": 1.91, "O85–C109": 1.37, "Si81–O85": 2.75}, "bonded_neighbours_Å": {"Si81": "F107 1.56, F101 1.56, F105 1.58, C109 1.91", "O85": "C109 1.37, Si61 1.66", "C109": "F111 1.36, F110 1.38, O85 1.37, Si81 1.91"}, "bader_charges_e": {"Si81": 3.16, "O85": -1.39, "C109": 1.2, "sum over the atoms from the gas": -0.11}, "gap_eV": {"r²SCAN+rVV10": 6.94, "HSE06-D3(BJ)": 8.15}, "dipole_e_Å": -0.9}]}, "structures": {"about": "Positions in Å of the reacting groups and the atoms that hold them, with the vacuum along +z. The minima and saddles are r²SCAN+rVV10's. The slab is periodic in its plane, so two bonded atoms may be printed a cell apart.", "the path's start": "Si61 7.53 13.99 11.79; Si81 6.57 12.61 14.38; O85 6.57 13.31 12.90; F101 8.04 11.96 14.34; F105 5.73 11.24 14.46; F107 6.81 13.47 15.71; C109 4.68 13.55 14.67; F110 4.53 14.82 14.62; F111 3.66 13.04 15.25", "the saddle": "Si61 7.54 14.00 11.80; Si81 6.87 12.35 14.61; O85 6.68 13.31 13.02; F101 8.35 11.92 14.23; F105 5.68 11.37 14.25; F107 6.96 12.07 16.18; C109 6.38 14.18 14.74; F110 7.26 15.10 14.91; F111 5.21 14.69 14.64", "the path's end": "Si61 7.52 14.03 11.79; Si81 5.92 11.91 15.17; O85 6.51 13.24 12.84; F101 7.16 10.96 15.35; F105 4.81 11.12 14.38; F107 5.36 12.34 16.56; C109 6.48 13.45 14.19; F110 7.73 13.80 14.63; F111 5.68 14.52 14.46"}, "run_times": ["search for the lowest product with the learned potential PET-MAD and D3(BJ), 3 runs (106 to 111 atoms): 309 to 512 s each on 16 vCPUs (AMD EPYC, Intel Xeon).", "relaxations with the learned potential PET-MAD and D3(BJ) (108 atoms): 595 s on 8 vCPUs (AMD EPYC).", "search for the step's paths with the learned potential PET-MAD and D3(BJ) (111 atoms): 3,457 s on 16 vCPUs (AMD EPYC).", "starts for a second search with the learned potential PET-MAD and D3(BJ) (111 atoms): 625 s on 8 vCPUs (AMD EPYC).", "searches for saddles and their ends with a learned potential, and not DFT (111 atoms): 128 s on one shared H100.", "single points on a second search's paths with the learned potential PET-MAD and D3(BJ) (111 atoms): 67 s on 4 vCPUs (AMD EPYC).", "first guesses at the step's saddles with the learned potential PET-MAD and D3(BJ) (111 atoms): 575 s on 16 vCPUs (AMD EPYC).", "relaxations with a learned potential, and not DFT (111 atoms): 49 s on one shared H100.", "checks of the proposed structures with the learned potential PET-MAD and D3(BJ) (111 atoms): 17 s on 8 vCPUs (AMD EPYC).", "single points of a molecule or a capped cluster in HSE06-D3(BJ), ωB97M-V, r²SCAN+rVV10, in a triple-zeta basis, in PySCF, 5 runs (3 to 12 atoms): 28 to 102 s each on 8 vCPUs (AMD EPYC, Intel Xeon).", "CCSD(T) of a molecule or a capped cluster in a triple-zeta basis, with MP2 in a quadruple-zeta one, in PySCF, 2 runs (3 to 9 atoms): 13 to 74 s each on 8 vCPUs (AMD EPYC, Intel Xeon).", "CCSD(T) of a molecule or a capped cluster in a triple-zeta basis, with MP2 in a quadruple-zeta one, in PySCF, 3 runs (12 atoms): 446 to 622 s each on 16 vCPUs (AMD EPYC)."]}